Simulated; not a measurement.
{"formula": "BaSb2Se4", "space_group": "P2_1/c", "property": "point defect", "of": {"defect": "interstitial Se"}, "method": {"name": "r²SCAN+rVV10 supercell at one k-point, searched from several starting structures in PBEsol, corrected for its size, and set against HSE06's band edges", "program": "VASP 6.6.1, with our DFT code for the band edges and the permittivity, and pydefect 0.10.1 for the correction"}, "notes": ["Charges from 0 to −2 were calculated, in a supercell of 112 atoms whose images lie 12.5 Å apart. There, at one mean-value k-point, away from Γ, VASP relaxed nine defect structures with PBEsol, and then, with r²SCAN+rVV10, the best at each charge that the defect held. A relaxation stops, often at its first step in the second functional, once it is predicted to gain under 4 meV more in the first or 8 meV in the second, and that gain is counted. One that runs out of steps may have up to 50 meV left. The size correction (after Kumagai and Oba) uses a static permittivity of 17 to 50 by axis.", "Each charge's spin was chosen at a k-point that splits degenerate levels, and in PBEsol unless another came close there, so a higher one may be the true one. Only its likeliest places were calculated, so a lower one may have been missed. Only the nearest neighbours are listed, so longer bonds may be left out.", "The remaining notes are on the crystal's structure and ground state.", "The gap in r²SCAN+rVV10 is typically 20 to 30% too narrow, by our tests."], "caution": "Some of these results are doubtful; see the notes after them.", "structure": {"cell": {"a": 8.572, "b": 20.863, "c": 12.495, "beta": 132.21}, "sites": [["Ba", "4e", 0.1572, 0.1913, 0.1053], ["Ba", "4e", 0.3378, 0.7039, 0.8951], ["Sb", "4e", 0.0106, 0.5058, 0.3551], ["Sb", "4e", 0.1611, 0.6224, 0.1422], ["Sb", "4e", 0.3773, 0.1108, 0.882], ["Sb", "4e", 0.3956, 0.0347, 0.5936], ["Se", "4e", 0.0168, 0.0362, 0.6654], ["Se", "4e", 0.1906, 0.6454, 0.3595], ["Se", "4e", 0.2017, 0.2172, 0.8564], ["Se", "4e", 0.2321, 0.1553, 0.5717], ["Se", "4e", 0.2343, 0.5879, 0.6787], ["Se", "4e", 0.3174, 0.7301, 0.1461], ["Se", "4e", 0.3643, 0.0584, 0.0695], ["Se", "4e", 0.3978, 0.0758, 0.3967]], "relaxed_in": "r²SCAN+rVV10", "starting_structure": "a measured one from the Crystallography Open Database"}, "values": {"host_band_gap_eV": 1.64, "stable_charges": [0, -2], "further_charges_may_be_stable": true, "transition_levels": [{"charges": "0/-2", "above_valence_band_eV": 1.08, "below_conduction_band_eV": 0.57}], "formation_energy_with_fermi_level_at_valence_band_top_eV": {"0": 0.99, "-1": 2.29, "-2": 3.15}, "formation_energy_with_fermi_level_in_mid_gap_eV": 0.99, "growth_for_these_energies": {"favours_the_defect": "most", "chemical_potentials_from_elements_at_0_K_eV": {"Se": 0.0}, "in_equilibrium_with": ["elemental Se"]}, "opposite_growth": {"chemical_potentials_from_elements_at_0_K_eV": {"Se": -0.61}, "in_equilibrium_with": ["elemental Sb", "solid Ba₃Sb₄Se₉ (structure by analogy)"], "adds_to_formation_energy_eV": 0.61}, "capture_of_a_carrier": {"charge_before": -2, "captures": "hole", "zero_phonon_line_eV": 0.85, "relaxation_energy_eV": 0.54, "mean_phonon_energy_meV": 9, "huang_rhys_factor": 61.7, "classical_barrier_to_nonradiative_capture_eV": 0.05, "emission_peak_if_radiative_eV": null, "emission_width_at_300_K_eV": null}}, "ground_state": {"method": "r²SCAN+rVV10", "program": "our DFT code", "energy_above_hull_meV_per_atom": 0, "magnetic_order": "none"}, "notes_on_the_results": {"notes": ["Aligned by the mean electrostatic potential, HSE06's valence-band top lies 0.21 eV below r²SCAN+rVV10's, and its conduction-band bottom 0.16 eV above r²SCAN+rVV10's, whose gap is 1.27 eV with the supercell's settings. These values leave out spin–orbit coupling, which narrows the ground state's gap by 0.07 eV. Unless it is said below, a deep level stays put while those edges move, so its depth changes by that edge's shift.", "The level (0/−2) takes more than one electron at once (negative U), and there the charge −1 lies 0.22 eV higher.", "At a charge of −2, it has 3 Sb at 2.54 to 2.99 Å and 1 Se at 2.93 Å, and one Se atom has moved 1.4 Å away from it. At a charge of 0, it has 1 Se at 2.35 Å and 1 Sb at 2.58 Å, and one Se atom has moved 1.0 Å away from it.", "At a charge of −2 the defect can capture a hole from the valence-band top, which frees 0.85 eV. The atoms then move, by 9.9 amu^½ Å in mass-weighted distance, and give 0.54 eV to phonons, so the emission peaks at 0.31 eV. Of that relaxation, 0.04 eV is the correction for the cell's size, mostly for the ions' polarisation beyond it. The motion and its forces are only those within the cell. By the forces that set off that motion, the phonons' mean energy is 9 meV, and so the Huang–Rhys factor is 62. That makes the band 0.16 eV wide at half its height in the cold, and 0.40 eV at 300 K. The two states' parabolas cross 0.05 eV up, which is the classical barrier to capture without light. Any error in HSE06's gap passes into these energies. This capture is at the level (−1/−2), 0.85 eV above the valence-band top and 0.79 eV below the conduction-band bottom. That isn't among the levels above, since the state at a charge of −1 misses being stable by 0.22 eV where it comes nearest. In that state, with one unpaired electron and 72% of the atoms' spin on three Se, it has 4 Sb at 2.65 to 3.12 Å and 1 Se at 2.78 Å, and one Se atom has moved 1.4 Å away from it. Stiff modes rule the phonons' mean energy, so the Huang–Rhys factor is a lower bound. By these energies so much of what the capture frees goes to phonons that it would hardly give light, so its peak and width are only for information. In our tests in GaN, this method's emission peaks were 0.15 to 0.9 eV too low.", "No run was made at a positive charge, since the search stops where PBEsol shows no level of the defect's own for more holes, so such a state isn't ruled out. Not every starting structure settled in the search for a distortion that traps a hole at a charge of −2, so a lower state at a charge of −1 may have been missed.", "With the Fermi level less than 0.07 eV below the conduction-band bottom its energy is below zero, so it would form until it had pushed the Fermi level back."], "on_the_method": {"known_error": "This sort of defect wasn't checked systematically, but donors' levels deeper than 0.1 eV were 0.4 eV from measured ones on average, and anion vacancies' 0.6 eV; formation energies were 0.5 eV off for Schottky and Frenkel pairs, nearly all in halides, and a like calculation of neutral oxygen vacancies was 0.8 eV off."}}, "run_times": {"this_property": ["Our DFT code, r²SCAN single point, 2 runs (56 atoms): 21 s (8 k-points) and 43 s (24 k-points) on 16 vCPUs (AMD EPYC).", "Our DFT code, r²SCAN single point with band energies, 6 runs (56 atoms, 8 k-points): from 32 s (bands at 11 k-points) to 1.9 min (bands at 53 k-points) on 16 vCPUs (AMD EPYC), summing to 7.0 min.", "Our DFT code, r²SCAN single point with band energies (56 atoms, 16 k-points, bands at 4 k-points): 3.2 min on 4 vCPUs (Intel Xeon).", "Our DFT code, HSE06 single point with band energies (56 atoms, 4 k-points, bands at 3 k-points): 95 min on 32 vCPUs (Intel Xeon).", "Our DFT code, r²SCAN DFPT Γ-point phonons, permittivity and Born charges with their ground state (56 atoms, 12 k-points, further k-points of its own for the field's response): 17 min on 16 vCPUs (AMD EPYC).", "Our DFT code, r²SCAN DFPT Γ-point phonons with their ground state (56 atoms, 36 k-points): 32 s on one H100 GPU.", "pydefect, finite-size charge corrections, 10 runs: 2 to 4 s each on 4 vCPUs (AMD EPYC), summing to 29 s.", "Its runs, timed or not, include those on the perfect crystal, and any on an element, but not those behind its hull of competing phases."]}}